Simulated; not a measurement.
{"film": "porous organosilicate glass (SiCOH) with two methyl groups to three Si", "guest": "Al", "charge": "0", "method": "Plane-wave PAW DFT in our DFT code, at Γ, in fixed periodic cells with one added atom of the guest. Many starts were proposed by a learned potential, and r²SCAN found every structure here, with a cutoff of 330 eV, coarse grids and a held total spin. Energies are single points at those structures, with a free spin and the program's search for lower electronic states, in r²SCAN, r²SCAN+rVV10 and PBEsol at 570 eV, and in HSE06 and DD-PBE0 at 510 eV. (The cutoffs are smooth, and the program's warnings quote their upper ends, 10% higher.) Another method may prefer another site, spin or path than r²SCAN's. DD-PBE0 is PBE0 with 1/ε∞ of exact exchange, here 0.54. A full shell with a wide gap was tested for a magnetic state only in r²SCAN. There is no spin–orbit coupling, and no thermal or zero-point term. A cell's highest filled and lowest empty Kohn–Sham levels are given where they lie at the guest, shifted for its images, which can put them outside the gap.", "cells": "The film is modelled by 5 periodic cells, with no surface, which were chosen from 12 for a low energy and a wide gap. Each was built from chosen groups, with no dangling bond, by Wooten, Winer and Weaire's bond switching on our own rough springs, at a chosen 1.12 g/cm³ and around a pore about 1 nm wide, so its chemistry is assumed, and a deposited film has more defects. The learned potential PET-MAD-S 1.6 then relaxed each, with or without a brief anneal, and kept whichever of 50 or more local disturbances lowered it, and r²SCAN+rVV10 relaxed it to zero stress. This record uses 3 of them.", "check_against_measurements": "This film and charge haven't been checked. In the method's main check, which it missed, singly charged ions' barriers in SiO₂ and As₂Se₃ were about a quarter too low. Six looser comparisons were from 56% too low to 31% too high, and four disputed or doubtful measurements were missed by factors of 2 to 9.", "known_errors": "Cells' barriers scatter by a median 21% of their mean. A missed chain leaves a barrier too high, and a missed site too low. Searched twice as hard from another seed, 11 barriers under 2.8 eV moved by a mean of 7% (37% at worst). Higher ones are usually too high: 11 moved by a mean of 12% (39% at worst), mostly downwards. The RPA, at r²SCAN's structures, differed from 113 full shells' barriers by a mean of 4%, and VASP's r²SCAN from 14 barriers by 1%. In cells four times as large, 9 barriers at charge +1 moved by a mean of 1.4%, and 3 other saddles weren't found again. Real films have rarer and deeper traps, and other defects, than a few small cells do.", "film_alone": {"atoms_in_a_cell": {"Si": 27, "C": 18, "O": 45, "H": 54}, "density_g_per_cm3": 1.29, "r²SCAN_permittivity_at_Γ_as_a_median_of_three_cells": {"static": 2.59, "optical": 1.85}, "gap_at_Γ_eV": {"r²SCAN": 6.39, "r²SCAN+rVV10": 6.26, "PBEsol": 5.65, "HSE06": 7.02, "DD-PBE0": 10.24}}, "definitions": "A cell's barrier is the highest top on the lowest chain of hops found that takes the guest from its lowest site to a site at least 10 Å away, and counts from the lowest site. The search, in r²SCAN, pulled the guest from the low sites in many directions, ran elastic bands between some of them, converged the saddles that mattered, and relaxed to both sides of each. The other methods were run only at the first site and r²SCAN's one or two highest tops, so they can miss their own highest. It's that atom's own barrier, with no field and no other defect. The charge is the whole cell's, and the barrier has no correction for its images. The film's strain energy is that of its atoms as they stand, with the guest taken away, over the untouched film. Its lasting change compares the last site with the first, each emptied and relaxed. Two of the film's atoms count as bonded up to 0.33 Å over their covalent radii's sum, unless both are Si, Ge, B or P and they share two or more N, O or C neighbours. A bond is listed as broken or made only if their distance also changes by over 0.5 Å, and a metal's contacts with metals, Si or Ge aren't listed.", "this_charge's_mean_energy_over_the_stablest_at_mid-gap_eV": {"r²SCAN": 1.29, "HSE06": 1.73}, "mean_barrier_eV": {"r²SCAN": 2.49, "r²SCAN+rVV10": 2.45, "PBEsol": 2.15, "HSE06": 2.47, "DD-PBE0": 2.64}, "methods_spread_percent_of_r²SCAN's": 20, "methods_agree_on_the_cells'_order": true, "rates": {"about": "log₁₀ of the rate a second of such a move, from each method's mean barrier, with an assumed prefactor of 10¹³ a second, no field, and the film and the charge unchanged. An error of 0.2 eV is 1.5 powers of ten at 400 °C.", "100 °C": {"r²SCAN": -20.6, "r²SCAN+rVV10": -20.1, "PBEsol": -16.0, "HSE06": -20.4, "DD-PBE0": -22.7, "r²SCAN's_slowest_and_fastest_cells": [-29.0, -14.2]}, "400 °C": {"r²SCAN": -5.6, "r²SCAN+rVV10": -5.3, "PBEsol": -3.1, "HSE06": -5.5, "DD-PBE0": -6.8, "r²SCAN's_slowest_and_fastest_cells": [-10.3, -2.1]}}, "by_cell": {"cell 1": {"search": "5 paths that a learned potential proposed, 382 pulls (33 of them drawing together atoms of the film that had lost a bond) and 10 bands met 257 sites and 37 converged saddles, in 24,018 force calls, of which the last 7,852 gained little or nothing.", "barrier_eV": {"r²SCAN+rVV10": 3.0, "PBEsol": 2.66, "HSE06": 3.24, "DD-PBE0": 3.34}, "r²SCAN": {"lowest_site": {"film's_bonds_changed": {"broken": {"Si–O": 2}, "made": {"Si–Si": 1}}, "neighbours_Å": "O 1.72, O 1.73, O 2.08", "cell's_moment_μB": 1.0, "guest's_Hirshfeld_moment_μB": 0.69, "highest_filled_level": {"over_the_film's_valence_edge_eV": 3.39, "share_on_the_guest": 0.62}, "lowest_empty_level": {"over_the_film's_valence_edge_eV": 5.7, "share_on_the_guest": 0.45}, "film's_strain_energy_eV": 9.27, "atoms_within_3.6_Å_of_the_guest_xyz": "O 0.32 0.82 1.48; O -1.26 0.68 -0.96; O 1.65 0.82 -0.98; O 2.75 -1.02 0.45; Si -1.47 1.98 -1.88; Si 3.09 0.38 -0.23; Si 0.48 0.83 3.07; H -1.04 -2.29 -2.01; Si 1.47 1.89 -2.28; O 0.04 2.60 -2.17"}, "highest_top": {"distance_from_the_lowest_site_Å": 1.5, "film's_bonds_changed_since_then": {"made": {"Si–O": 1}}, "neighbours_Å": "O 1.71, O 2.02, O 2.08, O 2.29", "guest's_Bader_charge_e": 1.8, "cell's_moment_μB": 1.0, "guest's_Hirshfeld_moment_μB": 0.67, "highest_filled_level": {"over_the_film's_valence_edge_eV": 2.7, "share_on_the_guest": 0.6}, "lowest_empty_level": {"over_the_film's_valence_edge_eV": 5.05, "share_on_the_guest": 0.53}, "film's_strain_energy_eV": 9.28, "atoms_within_3.6_Å_of_the_guest_xyz": "O 0.27 1.19 1.20; O 1.96 -0.50 -0.06; O 0.92 1.19 -1.43; O 0.47 -1.45 1.71; O -2.06 1.30 0.56; Si 2.42 0.89 -0.81; Si -1.20 1.37 2.09; Si 2.01 -1.64 1.19; Si -0.29 -0.63 3.03; O -1.32 2.48 -1.74; Si 0.12 2.29 -2.40; Si -2.59 1.97 -0.81; H -2.86 -0.13 -2.02; O 2.91 2.07 0.13"}, "hops": [{"neighbours_at_the_top_Å": "O 1.71, O 2.02, O 2.08, O 2.29", "next_site_eV": 0.59, "neighbours_there_Å": "O 1.71, O 2.17, Si 2.44", "guest_moves_Å": 1.9, "film's_largest_move_Å": 3.0}, {"top_eV": 1.87, "neighbours_at_the_top_Å": "O 1.84", "next_site_eV": 1.31, "neighbours_there_Å": "none (the nearest is O at 2.57)", "guest_moves_Å": 3.2, "film's_largest_move_Å": 1.7, "lesser_sites_passed": 2}, {"top_eV": 1.48, "neighbours_at_the_top_Å": "none (the nearest is O at 2.90)", "next_site_eV": 1.28, "neighbours_there_Å": "none (the nearest is O at 2.62)", "guest_moves_Å": 2.6, "film's_largest_move_Å": 1.3, "lesser_sites_passed": 1}, {"top_eV": 1.5, "neighbours_at_the_top_Å": "O 2.46", "next_site_eV": 1.32, "neighbours_there_Å": "none (the nearest is H at 2.86)", "guest_moves_Å": 3.8, "film's_largest_move_Å": 1.8}, {"top_eV": 2.08, "top_is": "the highest point of a pull or a band, as no saddle converged", "neighbours_at_the_top_Å": "O 2.35, O 2.35", "next_site_eV": 1.35, "neighbours_there_Å": "none (the nearest is O at 2.82)", "guest_moves_Å": 5.5, "film's_largest_move_Å": 1.7, "lesser_sites_passed": 2}], "film's_bonds_changed_at_the_end": {"broken": {"Si–Si": 1}, "made": {"Si–O": 2}}, "lasting_change_in_the_film_eV": -0.13}}, "cell 2": {"search": "115 pulls and 2 bands met 95 sites and 8 converged saddles, in 5,686 force calls, of which the last 3,762 gained little or nothing.", "barrier_eV": {"r²SCAN": 2.02, "r²SCAN+rVV10": 2.0, "PBEsol": 1.69, "HSE06": 1.87, "DD-PBE0": 2.04}, "r²SCAN": {"lowest_site": {"film's_bonds_changed": {"broken": {"Si–O": 2}}, "neighbours_Å": "O 1.71, O 1.72, O 1.98, Si 2.44", "guest's_Bader_charge_e": 2.45, "cell's_moment_μB": 1.0, "guest's_Hirshfeld_moment_μB": 0.09, "highest_filled_level": {"over_the_film's_valence_edge_eV": 3.36, "share_on_the_guest": 0.11}, "lowest_empty_level": {"over_the_film's_valence_edge_eV": 5.46, "share_on_the_guest": 0.11}, "film's_strain_energy_eV": 11.1}, "highest_top": {"distance_from_the_lowest_site_Å": 3.1, "film's_bonds_changed_since_then": {"made": {"Si–O": 2}}, "neighbours_Å": "O 2.14, O 2.22", "guest's_Bader_charge_e": 0.63, "cell's_moment_μB": 1.0, "guest's_Hirshfeld_moment_μB": 0.44, "highest_filled_level": {"over_the_film's_valence_edge_eV": 4.21, "share_on_the_guest": 0.44}, "lowest_empty_level": {"over_the_film's_valence_edge_eV": 5.73, "share_on_the_guest": 0.41}, "film's_strain_energy_eV": 1.85, "atoms_within_3.6_Å_of_the_guest_xyz": "O -1.08 -1.09 -1.48; O 1.13 -0.13 -1.90; Si -1.01 -2.48 -0.30; Si -0.25 -0.56 -2.77; H -1.56 0.31 2.59; H -0.26 -2.75 2.06; H -1.40 1.59 -2.72; O -2.59 -2.37 0.11; C -0.17 -3.35 1.15; Si 2.63 0.30 -2.37; H -0.56 -0.89 3.40"}, "hops": [{"top_eV": 1.54, "neighbours_at_the_top_Å": "O 1.72, O 1.76, Si 2.46", "next_site_eV": 0.83, "neighbours_there_Å": "O 1.78, O 2.07, Si 2.50", "guest_moves_Å": 2.3, "film's_largest_move_Å": 1.7, "lesser_sites_passed": 1}, {"top_eV": 2.02, "neighbours_at_the_top_Å": "O 2.14, O 2.22", "next_site_eV": 1.24, "neighbours_there_Å": "none (the nearest is O at 2.87)", "guest_moves_Å": 9.5, "film's_largest_move_Å": 2.3, "lesser_sites_passed": 5}], "film's_bonds_changed_at_the_end": {"made": {"Si–O": 2}}, "lasting_change_in_the_film_eV": 0.0}}, "cell 3": {"search": "7 paths that a learned potential proposed, 127 pulls and 4 bands met 132 sites and 24 converged saddles, in 9,026 force calls, of which the last 3,848 gained little or nothing.", "barrier_eV": {"r²SCAN": 2.34, "r²SCAN+rVV10": 2.34, "PBEsol": 2.1, "HSE06": 2.29, "DD-PBE0": 2.54}, "r²SCAN": {"lowest_site": {"film's_bonds_changed": {"broken": {"C–H": 1}}, "neighbours_Å": "H 1.60, C 1.99, O 2.07", "guest's_Bader_charge_e": 1.65, "cell's_moment_μB": 1.0, "guest's_Hirshfeld_moment_μB": 0.62, "highest_filled_level": {"over_the_film's_valence_edge_eV": 3.9, "share_on_the_guest": 0.51}, "lowest_empty_level": {"over_the_film's_valence_edge_eV": 6.03, "share_on_the_guest": 0.38}, "film's_strain_energy_eV": 5.21, "atoms_within_3.6_Å_of_the_guest_xyz": "H -0.72 0.46 -1.35; C -0.79 -1.47 1.07; O 1.71 -0.81 -0.85; H 0.01 -2.22 1.18; H -0.96 -1.09 2.09; O -0.01 -2.40 -1.97; Si 3.13 -0.42 -0.01; Si 1.42 -1.73 -2.23; H 2.63 1.87 0.75; Si -2.30 -2.40 0.64; O 2.93 -1.17 1.41; H 0.56 2.17 2.69"}, "highest_top": {"distance_from_the_lowest_site_Å": 0.6, "film's_bonds_changed_since_then": "none", "neighbours_Å": "H 1.68, C 2.27", "guest's_Bader_charge_e": 0.92, "cell's_moment_μB": 1.0, "guest's_Hirshfeld_moment_μB": 0.25, "highest_filled_level": {"over_the_film's_valence_edge_eV": 2.93, "share_on_the_guest": 0.57}, "lowest_empty_level": {"over_the_film's_valence_edge_eV": 4.36, "share_on_the_guest": 0.23}, "film's_strain_energy_eV": 3.43, "atoms_within_3.6_Å_of_the_guest_xyz": "H -1.21 -0.94 -0.68; C -0.84 -1.88 0.97; H -1.01 -1.28 1.88; O 1.88 -1.42 -0.89; H 0.15 -2.35 0.97; H 2.81 1.22 0.76; H 0.62 1.61 2.68; Si 3.25 -1.08 -0.03; Si 1.53 -2.35 -2.22"}, "hops": [{"top_eV": 2.34, "neighbours_at_the_top_Å": "H 1.68, C 2.27", "next_site_eV": 1.09, "neighbours_there_Å": "none (the nearest is O at 2.71)", "guest_moves_Å": 3.8, "film's_largest_move_Å": 3.6, "lesser_sites_passed": 3}, {"top_eV": 2.32, "neighbours_at_the_top_Å": "H 1.70, O 2.24", "next_site_eV": 0.21, "neighbours_there_Å": "H 1.61, C 2.02, O 2.07", "guest_moves_Å": 6.3, "film's_largest_move_Å": 3.4, "lesser_sites_passed": 3}, {"top_eV": 0.54, "neighbours_at_the_top_Å": "H 1.61, C 1.99", "next_site_eV": 0.13, "neighbours_there_Å": "H 1.61, C 2.01, O 2.06", "guest_moves_Å": 1.9, "film's_largest_move_Å": 3.7}], "film's_bonds_changed_at_the_end": {"broken": {"C–H": 1}, "made": {"C–H": 1}}, "lasting_change_in_the_film_eV": 0.0}}}, "run_times": ["further relaxations at one charge, in r²SCAN at the searches' cutoff, in our DFT code, 3 runs (145 atoms): 167 to 193 s each on one H200.", "a stretch of the search for hops, in r²SCAN at the searches' cutoff, in our DFT code, 6 runs (145 atoms): 643 to 2,654 s each on one H200.", "searches for saddles and their ends with a learned potential, and not DFT, 4 runs (145 atoms): 695 to 953 s each on one shared H100.", "saddles from proposed paths, in r²SCAN at the searches' cutoff, in our DFT code, 2 runs (145 atoms): 293 to 612 s each on one H200.", "bands that could complete a lower chain, in r²SCAN at the searches' cutoff, in our DFT code (145 atoms): 84 s on one H100.", "single points in r²SCAN, with the search for lower states, in our DFT code, 9 runs (144 to 145 atoms): 124 to 824 s each on 8 vCPUs (AMD EPYC, Intel Xeon).", "single points in r²SCAN, then r²SCAN+rVV10, then PBEsol, with the search for lower states, in our DFT code, 7 runs (145 atoms): 196 to 536 s each on 8 vCPUs (AMD EPYC, Intel Xeon).", "single points in HSE06, then DD-PBE0, with the search for lower states, in our DFT code, 7 runs (145 atoms): 26 to 49 s each on one H200.", "relaxations of the film with the guest taken out, in r²SCAN at the searches' cutoff, in our DFT code, 3 runs (144 atoms): 325 to 534 s each on 4 vCPUs (AMD EPYC)."]}